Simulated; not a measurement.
{"formula": "Tl3Sc2USe6", "space_group": "C2/m", "property": "band gap", "method": {"name": "HSE06, without phonons or spin–orbit coupling", "program": "dft", "known_error": "We have no test on such magnets, and in our tests on four magnetic dioxides of actinides HSE06 missed the measured gap by 0.3 eV on average."}, "notes": ["Whether the gap is direct is judged in the zone of the magnetic cell, which is twice as large as the crystal's primitive cell and folds its bands.", "Spin–orbit coupling, which is left out, splits a partly filled f shell, and may change this gap markedly.", "The remaining notes are on the crystal's structure and ground state.", "A partly filled 5f shell has several states in r²SCAN, and a calculation can end in one that is up to 0.1 eV per atom above the lowest, with another gap and another ranking of the magnetic orders.", "The ground state's moments on uranium are the spins alone, without the orbital moments that spin–orbit coupling brings. The real moments on uranium, and their order, may be quite different, or they may vanish.", "r²SCAN puts the filled 5f levels of uranium too high and the empty ones too low, so the real gap may be much wider than r²SCAN's.", "r²SCAN+rVV10 can choose the wrong magnetic order, or give one to a crystal that really has none."], "caution": "The crystal's structure or ground state is in some doubt; see the notes after the results.", "values": {"band_gap_eV": 1.25, "gap_type": "indirect", "least_direct_gap_eV": 1.34, "band_gap_with_spin_orbit_eV": null}, "structure": {"cell": {"a": 6.99, "b": 12.079, "c": 8.049, "beta": 106.78}, "sites": [["Tl", "2a", 0, 0, 0], ["Tl", "4g", 0, 0.3385, 0], ["Sc", "4h", 0, 0.167, 0.5], ["U", "2d", 0, 0.5, 0.5], ["Se", "4i", 0.2138, 0, 0.6975], ["Se", "8j", 0.2432, 0.3241, 0.7022]], "relaxed_in": "r²SCAN+rVV10", "starting_structure": "a calculated one from the Alexandria database"}, "ground_state": {"method": "r²SCAN+rVV10", "program": "dft", "energy_above_hull_meV_per_atom": 15, "band_gap_eV": 0.57, "band_gap_with_spin_orbit_eV": 0.47, "magnetic_order": "antiferromagnetic"}, "notes_on_the_results": {"notes": ["HSE06 with spin–orbit coupling isn't set up here for magnets. The change that the coupling makes in r²SCAN+rVV10 would leave a gap of 1.14 eV, but what it does to this partly filled shell there needn't hold in HSE06.", "The remaining notes are on the crystal's structure and ground state.", "The ground state's band edges weren't searched for again with spin–orbit coupling, so its gap with that may be too wide."]}, "run_times": {"this_property": ["HSE06 single point with band energies, 2 runs (24 atoms, 12 k-points, bands at 7 k-points, spin-polarised): 22 to 53 min each on 32 vCPUs (Intel Xeon).", "PBEsol+U single point, 2 runs (24 atoms, 6 k-points, spin-polarised): 44 s to 12 min each on 4 vCPUs (Intel Xeon).", "PBEsol+U search for the lowest filling of the orbitals (24 atoms, 6 k-points, spin-polarised, light settings): 7.9 min on 4 vCPUs (Intel Xeon).", "Together these used 41 vCPU-hours."]}}